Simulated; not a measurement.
{"formula": "BaLaCrTiO6", "space_group": "Pmma", "property": "Bader charges", "method": {"name": "r²SCAN+U (U = 1 eV on Cr and 1.4 eV on Ti), with Bader's analysis of the density", "program": "our DFT code", "known_error": "In our tests on over 100 crystals, our DFT code's and VASP's mean charges of an element differed by 0.01 e in the median, and by about 0.3 e at most, in perchlorates, where our DFT code's match a calculation with all the electrons."}, "notes": ["A Bader charge is not an oxidation state: in a salt it's usually smaller, and in an alloy it also counts how the atoms share the space.", "Our own script averages the atoms' charges, and gives any maximum of the density on a bond between two like atoms of a non-metal or metalloid to those atoms.", "The remaining notes are on the crystal's structure and ground state.", "In our tests on oxides, the gap in r²SCAN with a U missed measured ones by 0.5 eV on average, and was about as often too wide as too narrow.", "r²SCAN+U can choose the wrong magnetic order, or give one to a crystal that really has none."], "values": {"mean_charges_e": {"Ba": 1.57, "La": 2.17, "Cr": 1.87, "Ti": 2.36, "O": -1.33}, "mean_basin_volumes_Å3": {"Ba": 20.0, "La": 17.7, "Cr": 7.2, "Ti": 6.8, "O": 11.7}}, "structure": {"cell": {"a": 5.591, "b": 3.937, "c": 22.189}, "sites": [["Ba", "2e", 0.25, 0, 0.064], ["Ba", "2e", 0.25, 0, 0.8072], ["La", "2e", 0.25, 0, 0.3188], ["La", "2e", 0.25, 0, 0.5617], ["Cr", "2f", 0.25, 0.5, 0.4392], ["Cr", "2f", 0.25, 0.5, 0.6831], ["Ti", "2f", 0.25, 0.5, 0.1929], ["Ti", "2f", 0.25, 0.5, 0.9357], ["O", "2b", 0, 0.5, 0], ["O", "2d", 0, 0.5, 0.5], ["O", "2e", 0.25, 0, 0.1953], ["O", "2e", 0.25, 0, 0.4382], ["O", "2e", 0.25, 0, 0.6783], ["O", "2e", 0.25, 0, 0.9357], ["O", "4j", 0.0001, 0.5, 0.3778], ["O", "4j", 0.0006, 0.5, 0.8717], ["O", "4j", 0.0134, 0.5, 0.2566]], "relaxed_in": "r²SCAN+U (U = 1 eV on Cr and 1.4 eV on Ti)", "starting_structure": "a calculated one from the Materials Project"}, "ground_state": {"method": "r²SCAN+U", "program": "our DFT code", "energy_above_hull_meV_per_atom": 22, "magnetic_order": "antiferromagnetic"}, "run_times": {"this_property": ["Our DFT code, r²SCAN+U single point with Bader charges (80 atoms, 40 k-points, spin-polarised): 3.9 min on 16 vCPUs (Intel Xeon)."]}}